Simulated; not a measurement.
{"film": "WSi2", "face": "tetragonal WSi₂(112)", "precursor": "W((CH3)3CN)2(N(CH3)2)2", "co_reactants": ["SiH2Cl2"], "about": "A calculated cycle of thermal atomic layer deposition (ALD), in growth on one face of the film itself, so it says nothing of nucleation on another material. Its values are calculated, and use a measurement only where they say so. The precursor and the process may never have been tried, and volatility wasn't calculated. * marks an adsorbed species, (g) a gas and (s) a solid. Formulas show which atoms are joined, and no multiple bonds.", "caveat": "In rev-vdW-DF2's tests of this slab with Cl, CO and an adatom, a finer k-mesh than the energies' moved an energy of adsorption by up to 0.005 eV (0.3%), a wider cell (where the site was the same) by 0.04 eV (2.4%), and more held layers by 0.09 eV (5.5%), where the percentages are of those energies' mean size. Its outer atoms shift off their symmetric places, in patterns that lie within 0.02 eV a cell of one another. The film is taken to be this form of the crystal, though it may grow in another, or be amorphous.", "series": ["Thermal ALD on tetragonal WSi₂(112) with SiH2Cl2, in which the metal's precursor changes", "Thermal ALD on tetragonal WSi₂(112) from W((CH3)3CN)2(N(CH3)2)2, in which the co-reactant changes", "Thermal ALD from W((CH3)3CN)2(N(CH3)2)2 and SiH2Cl2, in which the film or its face changes"], "conditions": "W((CH3)3CN)2(N(CH3)2)2 at 10 Pa for 2 s, then SiH2Cl2 at 100 Pa for 10 s, each followed by 5 s in vacuum.", "method": {"slab": "The slab was cut from the crystal at rev-vdW-DF2's lattice (a = 3.226, c = 7.858 Å), and is 8.4 Å thick, with its lowest 57% of atoms held and Si outermost. In rev-vdW-DF2 it had the lowest surface energy of 19 endings of 9 low-index faces that aren't polar, each in its smallest cell, at chemical potentials midway between those of the film's equilibria with its two neighbouring solids.", "dft": "Plane-wave PAW DFT in our DFT code. Each adsorbed fragment and each step was calculated alone on a slab about 11 to 14 Å wide. Learned potentials proposed poses and paths, and rev-vdW-DF2 gave the structures and the adsorbates' harmonic vibrations. r²SCAN+rVV10, optB88-vdW and RPBE are single points on those. optB88-vdW is close kin to rev-vdW-DF2, so their agreement shows little. RPBE has no dispersion, and can leave a molecule unbound on those structures, which acts as a false barrier to its landing, so its kinetics means little for bulky precursors.", "network": "The steps were listed by rule: the loss of each ligand, the scissions of small fragments, chosen transfers of H and of ligands, and the ways to volatile products. A step outside that list may be faster. A metal complex or silane that any of our cycles doses is taken only in the pose in which it lands, even where a step makes it on the face. Some have a form that is lower by 0.2 to about 2 eV, so such a step can be far too slow. A larger ligand breaks down only by the one or two routes that a rough search with the learned potential PET-MAD found easiest, and takes H in one order. That choice matters: for one Ru precursor, adding other cycles' carbon fragments cut the growth 7 to 600 times, and the precursor's own deposition thousands of times.", "rates": "Harmonic transition-state theory, on the adsorbates' own modes less a saddle's lowest, with those under 50 cm⁻¹ raised to that, and ideal gases with their full entropy. There's no tunnelling, and equivalent paths count once. Diffusion and a molecule's landing in its adsorbed state are assumed to have no barrier. An atom joins or leaves a solid, with no barrier, as a bare adatom. On a flat face a lone one usually lies well above the solid, so the last ligand may leave more easily at a real step or island. A metal atom can also do so with one of the face's O, as at a kink, and in a further run with one halogen. Either can give etching, which may or may not be real. Where DFT's layers of a compound film's own elements, or of Al or Zn, gather into islands, atoms also pass straight between those and the solids, which can speed etching as well as growth, though a step's values are a lone adatom's. Other atoms first have to leave theirs.", "simulation": "Our own mean-field rate equations, with 15 sites a nm² and nothing fitted to measurements, ran from the clean face for up to 100 cycles. Residues can go on building up for thousands, so even a growth that isn't marked as still changing may later fall, or stop. By-products never return, one with a metal, Si or B but no C or H leaves no faster than its vapour pressure in that functional allows (where it isn't also a reactant, and the calculated solids and 100 Pa of O2 can make it up; RPBE's is often many powers of ten above the others', and can give false etching), and the face keeps its structure. In a cycle, residues stay on top and block the face, and a solid that their chemical potentials favour is only noted. The precursor was also run by itself, on the steps that all its cycles on this face share, and once more with its metal's carbides, nitrides, oxides and phosphides free to grow and one atomic layer of the film within reach. Any carbon of its own can also become graphite, with no barrier, in a third such run, and in no other. In those three its own O, and its N except on a nitride, are crowded as its other fragments are. No other solid has a surface of its own, so the model can miss the growth of an oxide that ends a real window. The cycles ended sooner only where they repeated exactly, or were very slow to integrate. Any others are marked as still changing if their deposit varied by over 5% plus 0.005 atoms a nm² in the last 30, unless they swing. A swing's mean can depend on the time steps. The metal and each calculated compound of the film's two elements can grow, with no barrier to nucleation or to mixing, though a bare metal atom reaches a compound only through its pure solid, and one atomic layer of the earlier film can react in each cycle, or in the whole of a reactant's run by itself. Many windows rest on that depth. Si or B that nothing takes up stays adsorbed, so its dose limits itself by assumption. Bare foreign adatoms that are under 1e-20 a site name no solid, unless the face also holds islands of them, or bare carbon chains.", "crowding": "A fragment's binding weakens as in DFT's layers of it, or of one with the same two or more atoms other than H, and steeply beyond the densest, which a small cell can make too sharp for a large ligand. Any other, and NH3, is raised by the layer's spreading pressure times its van der Waals footprint, and if it's volatile by at most its binding. Any attraction in DFT's layers is left out, unless single atoms gather into islands. A gas with a calculated vapour pressure counts as volatile above 1e-4 Pa, a sharp switch that can itself start or stop the growth. Only this cycle's own layers lend their curves, so another cycle on this face may crowd the same fragment differently. A molecule that may lie on top of the layer takes almost no room, so one that evaporates slowly can pile up past a layer. A metal complex's saddle is raised as its reactants are, and any other by the mean of its two sides. There are no hydrogen bonds between unlike species, so NH3 and H2O are hindered too much. In 5678 of our rev-vdW-DF2 calculations of a fragment or a saddle in a layer of another, made after this rule was chosen, the mean rise was 0.52 eV, and 0.80 eV by this rule, whose mean error was 0.50 eV (77% of the rises' mean size). 40% of those layers were of O, CO, Cl or F, and 75% on pure metals. A full layer can jam, since a step's products need their whole size in it, which can give a false lack of growth. Growth can be very sensitive to those sizes: making one residue 7% smaller cut one cycle's a hundredfold, and giving fragments that differ only in H their own sizes, in place of one, moved some onsets by over 200 K, in several functionals alike. The model also assumes that H crowds only H, that bare metal atoms crowd only each other, that a co-reactant's own O, N, halogen, Si, B, Al or Zn species crowd only each other (but for O beside a halide or oxide precursor), and that all the rest crowd each other. In DFT's layers those groups do crowd each other. The assumption stands in for a real layer's defects and for reactions on top of it, so the groups' amounts can add up to more than a real face holds. One further run has a single group. Where a layer was calculated in two cells, and its lone fragment binds more strongly in the wider one than in the narrower, that gain is left out, as is any smaller repulsion."}, "checks_against_measurements": ["This model missed our pass mark against published processes (70% of each outcome right, and temperatures within 50 K, better than guessing their median and 75% in order). So did an earlier version, whose cases guided its changes. It ran at its own doses, on flat faces, and is fitted to no case, but wasn't built blind to any. Growth counted, self-limited or not, at any temperature that the paper tried, unless one foreign solid stayed favoured. The figures are rev-vdW-DF2's. Its new cases are too few for a pass. Of 6 processes that grew the metal, it grew it in 3, but all of those are just old cases with one more dose. In 6 that grew an oxide or a nitride, it grew no metal, but nothing else either. For 7 precursors, its temperatures of decomposition were a mean 219 K from the published ones (42% of the absolute temperature; +162 K with its sign), or 120 K (23%; +40 K) if their carbon can become graphite, against 85 K for guessing their median. Many of the published ones are only upper bounds, and one is disputed. On the old cases, which are no test of the changes, it grew the metal in 19 of the 24 that did (RPBE in 4, and rev-vdW-DF2 in 2 if every adsorbate crowds every other), and wrongly in 3 of the 11 that didn't. It was off by 78 K (16%; +58 K) in 18 lowest reported temperatures of growth, against 47 K for guessing, and by 267 K (50%; +255 K) in 8 of decomposition, or 126 K (24%; +37 K) with graphite, against 86 K. Temperatures outside 50 to 650 °C count as those ends, and without graphite 9 of the 15 precursors didn't decompose below 650 °C. Most of the processes that grew the metal burn the ligands of Ru, Rh or Ir, and none confirms the model's growth from a chloride, or of a silicide or an aluminide.", "Against the tabulated enthalpies of 26 whole reactions of 12 precursors (halides, carbonyls and RuO₄), for each molecule of precursor, the mean absolute error was 1.57 eV (47% of the mean size) in rev-vdW-DF2, 1.59 (47%) in r²SCAN+rVV10, 1.94 (57%) in optB88-vdW and 1.76 (52%) in RPBE. Every one was too far uphill in every method, so the methods' spread doesn't show this error. VASP repeated three of them in all but RPBE, and was a further 0.05 to 0.36 eV uphill (2% to 13% of the error). In rev-vdW-DF2, 93 differences between them of over 0.3 eV (5.1 on average) were 15% off, and 95% had the right sign. So rev-vdW-DF2 missed our pass mark (0.5 eV and 15%). For 3 that burn two precursors' ligands, the mean absolute error was 5.53 eV (8.9% of the mean size) in rev-vdW-DF2, 4.46 (7.1%) in r²SCAN+rVV10, 5.67 (9.1%) in optB88-vdW and 4.88 (7.8%) in RPBE. So rev-vdW-DF2 missed our pass mark (the same).", "Against 15 barriers of small molecules on Ru, Rh, Ir and NiAl, derived from measurements (three are those of functionals that match molecular beams, one of them RPBE), the mean absolute error was 0.41 eV (46% of the mean size) in rev-vdW-DF2, 0.50 (55%) in r²SCAN+rVV10, 0.35 (39%) in optB88-vdW and 0.16 (18%) in RPBE. On average rev-vdW-DF2 put the 7 from the gas 0.56 eV (77%) too low, the 5 splittings on the surface 0.29 eV (31%) too low and the 3 recombinations 0.28 eV (22%) too high. In rev-vdW-DF2, 29 differences between them of over 0.2 eV (0.87 on average) were 58% off, and 86% had the right sign. So rev-vdW-DF2 missed our pass mark (0.2 eV and 25%, with differences under 50% off and 85% right in sign). RPBE met it. Trends between faces are barely tested. No measured case had a halogen, a precursor or a large ligand, or was on Mo or a silicide.", "Against 9 binding energies of H, O and small molecules on Ru, Rh and Ir, derived from measurements, the mean absolute error was 0.33 eV (29% of the mean size) in rev-vdW-DF2, 0.49 (43%) in r²SCAN+rVV10, 0.33 (29%) in optB88-vdW and 0.29 (25%) in RPBE. In rev-vdW-DF2, all of them were too strong. RPBE's error is mostly that of NH₃ and two alkanes, which it binds too weakly or not at all. In rev-vdW-DF2, 7 differences between them of over 0.2 eV (0.61 on average) were 25% off, and 100% had the right sign. So rev-vdW-DF2 missed our pass mark (0.2 eV and 25%, with differences under 50% off and 85% right in sign). Trends between faces are barely tested. No measured case had a halogen, a precursor or a large ligand, or was on Mo or a compound."], "this_network": {"fragments": 101, "steps": {"with a saddle": 146, "with no saddle on their lowest proposed path": 4, "with an estimated top": 3, "dropped, since a fragment of theirs falls apart by itself": 1, "left out for want of a value": 1}, "layers": 19, "left_out": ["W((CH3)3CN)2(N(CH3)2)2* + H* → W((CH3)3CN)2(N(CH3)2)* + HN(CH3)2*"]}, "how_steps_are_given": "Each functional's list is the reaction energy and the barrier (electronic, in eV), and log10 of the rate constant per second at 200, 300 and 400 °C. All are for the bare face, and count from reactants that lie apart, so crowding changes them. A rate is the constant times each reactant's coverage, and a landing's is for one site at its dose's pressure. The bonds and the prefactor are rev-vdW-DF2's, and the prefactor goes with the electronic barrier at 300 °C. The lists of fastest steps rank only scissions, chosen transfers and desorption, and not additions or most other reverse steps, which may be faster.", "cycle": {"simulation": "rev-vdW-DF2's at 400 °C", "outcome": "no growth of WSi2, with solid Si3N4 favoured", "route": "A closed route for one unit of film, which doesn't run at any useful rate. It's pieced together from the commonest steps in any of that simulation's cycles, with a preference for taking up a co-reactant and for ordinary by-products.", "net": {"reaction": "W((CH3)3CN)2(N(CH3)2)2(g) + 3 SiH2Cl2(g) → WSi2(s) + 2 CH3C(CH2)CH3(g) + 2 CH3NCH2(g) + SiCl2(g) + 4 HCl(g) + 2 NH3(g)", "electronic energy, and free energy at 200, 300 and 400 °C with each gas at 1 bar, in eV": {"rev-vdW-DF2": [5.91, 0.72, -0.3, -1.31], "r²SCAN+rVV10": [6.5, 1.31, 0.29, -0.72], "optB88-vdW": [6.71, 1.51, 0.49, -0.52], "RPBE": [4.65, -0.55, -1.57, -2.58]}, "agreement": "The functionals disagree on the sign at 300 °C, where they differ by up to 2.06 eV, or 311% of its mean size.", "by_other_methods": {"about": "Enthalpy at 298 K, partly from measurement. The gases and the solid's free atoms are in each method, in Gaussians, with rev-vdW-DF2's vibrations. The atoms condense by their elements' measured enthalpies of sublimation (CRC Handbook, 2000), and a compound forms from its elements in rev-vdW-DF2. It has no spin–orbit coupling, whose lowering of a heavy atom would put deposition further downhill. No rate or simulation uses it. Against the tabulated enthalpies of 12 reductions of gaseous halides and oxides by H₂, the mean absolute error was 0.46 eV (20% of the mean size) in ωB97M-V, 0.55 (23%) in ωB97M(2) and 0.35 (15%) in CCSD(T). So ωB97M-V missed our pass mark (0.5 eV and 15%). On the 26 reactions by which the slabs' methods were checked, the mean absolute error was 0.72 eV (21% of the mean size) in ωB97M-V, 0.85 (25%) in ωB97M(2) and 0.32 (9.4%) in CCSD(T). On the 3 that burn ligands, the mean absolute error was 1.68 eV (2.7% of the mean size) in ωB97M-V, 1.68 (2.7%) in ωB97M(2) and 0.32 (2.1%) in CCSD(T) (on the 1 that gave a value). No scored case had Rh or Ir.", "enthalpy_at_25_°C_eV": {"ωB97M-V": 5.05, "ωB97M(2)": 6.11}}}, "doses": [{"dose": "W((CH3)3CN)2(N(CH3)2)2", "sum": "W((CH3)3CN)2(N(CH3)2)2(g) + 2 Si* → WSi2(s) + 2 CH3C(CH2)CH3(g) + 2 CH3NCH2(g) + 4 H* + 2 N*", "steps": [{"step": "W((CH3)3CN)2(N(CH3)2)2(g) → W((CH3)3CN)2(N(CH3)2)2*", "rev-vdW-DF2": [-3.12, 0.0, 3.6, 3.6, 3.5], "r²SCAN+rVV10": [-3.61, 0.0, 3.6, 3.6, 3.5], "optB88-vdW": [-3.26, 0.0, 3.6, 3.6, 3.5], "RPBE": [-0.03, 0.0, -7.6, -7.3, -7.2]}, {"step": "W((CH3)3CN)2(N(CH3)2)2* → W((CH3)3CN)2(N(CH3)2)* + N(CH3)2*", "rev-vdW-DF2": [-1.16, 0.34, 9.9, 10.5, 10.9], "r²SCAN+rVV10": [-1.18, 0.41, 9.1, 9.8, 10.4], "optB88-vdW": [-1.04, 0.29, 10.4, 10.9, 11.3], "RPBE": [-1.46, 0.21, 11.2, 11.6, 11.8], "bonds_at_the_saddle": "W–N 3.56 Å", "log10_prefactor": 13.5}, {"step": "W((CH3)3CN)2(N(CH3)2)* → W((CH3)3CN)2* + N(CH3)2*", "rev-vdW-DF2": [-0.6, 0.32, 10.7, 11.2, 11.6], "r²SCAN+rVV10": [-0.65, 0.4, 9.8, 10.5, 11.0], "optB88-vdW": [-0.68, 0.31, 10.8, 11.3, 11.7], "RPBE": [-1.02, 0.16, 12.4, 12.6, 12.8], "bonds_at_the_saddle": "W–N 2.91 Å", "log10_prefactor": 14.0}, {"step": "W((CH3)3CN)2* → W(CH3C(CH2)(CH3)N)((CH3)3CN)* + H*", "rev-vdW-DF2": [-0.76, 1.51, -1.8, 0.7, 2.5], "r²SCAN+rVV10": [-0.84, 1.53, -2.1, 0.5, 2.3], "optB88-vdW": [-0.66, 1.71, -3.9, -1.0, 1.0], "RPBE": [-0.75, 1.61, -2.9, -0.2, 1.8], "bonds_at_the_saddle": "C–H 1.50 Å", "log10_prefactor": 14.0}, {"step": "W(CH3C(CH2)(CH3)N)((CH3)3CN)* → W((CH3)3CN)* + CH3C(CH2)(CH3)N*", "rev-vdW-DF2": [0.2, 1.7, -5.0, -1.9, 0.3], "r²SCAN+rVV10": [0.21, 1.74, -5.5, -2.3, 0.0], "optB88-vdW": [0.23, 1.69, -5.0, -1.8, 0.4], "RPBE": [-0.01, 1.73, -5.4, -2.2, 0.0], "bonds_at_the_saddle": "W–N 3.06 Å", "log10_prefactor": 13.0}, {"step": "W((CH3)3CN)* → W* + (CH3)3CN*", "note": "Its lowest proposed path had no saddle. Any further barrier is the height of a pose on that path over the lowest one.", "rev-vdW-DF2": [0.88, -1.9, 0.7, 2.4], "r²SCAN+rVV10": [0.94, 1.33, -1.6, 0.9, 2.6], "optB88-vdW": [0.88, 1.33, -1.6, 0.9, 2.7], "RPBE": [1.71, 2.06, -9.4, -5.6, -2.8], "log10_prefactor": 12.6}, {"step": "CH3C(CH2)(CH3)N* → CH3C(CH2)CH3* + N*", "rev-vdW-DF2": [0.11, 0.71, 7.0, 8.3, 9.1], "r²SCAN+rVV10": [0.12, 0.78, 6.3, 7.7, 8.6], "optB88-vdW": [0.07, 0.65, 7.7, 8.8, 9.6], "RPBE": [-0.02, 0.47, 9.5, 10.3, 10.9], "bonds_at_the_saddle": "C–N 2.64 Å", "log10_prefactor": 14.5}, {"step": "(CH3)3CN* → CH3C(CH3)CH3* + N*", "rev-vdW-DF2": [-0.66, -0.2, 2.4, 4.2], "r²SCAN+rVV10": [-0.71, 1.48, -0.4, 2.3, 4.1], "optB88-vdW": [-0.72, 1.38, 0.7, 3.2, 4.9], "RPBE": [-0.87, 1.05, 4.2, 6.0, 7.3], "bonds_at_the_saddle": "C–N 2.89 Å", "log10_prefactor": 15.3}, {"step": "CH3C(CH3)CH3* → CH3C(CH2)CH3* + H*", "rev-vdW-DF2": [0.25, 1.76, -5.0, -2.0, 0.2], "r²SCAN+rVV10": [0.17, 1.85, -5.9, -2.7, -0.5], "optB88-vdW": [0.28, 1.87, -6.1, -2.9, -0.6], "RPBE": [0.34, 1.98, -7.3, -3.9, -1.5], "bonds_at_the_saddle": "C–H 1.65 Å", "log10_prefactor": 13.6}, {"step": "CH3C(CH2)CH3* → CH3C(CH2)CH3(g)", "times": "2", "rev-vdW-DF2": [1.26, 1.26, 5.3, 7.4, 9.0], "r²SCAN+rVV10": [1.43, 1.43, 3.5, 6.0, 7.7], "optB88-vdW": [1.26, 1.26, 5.2, 7.4, 8.9], "RPBE": [0.29, 0.29, 13.0, 13.1, 13.1], "log10_prefactor": 18.5}, {"step": "N(CH3)2* → CH3NCH2* + H*", "times": "2", "rev-vdW-DF2": [0.25, 1.16, 1.3, 3.2, 4.6], "r²SCAN+rVV10": [0.22, 1.2, 0.9, 2.9, 4.3], "optB88-vdW": [0.2, 1.19, 1.0, 3.0, 4.3], "RPBE": [0.4, 1.34, -0.6, 1.6, 3.2], "bonds_at_the_saddle": "C–H 1.75 Å", "log10_prefactor": 13.4}, {"step": "CH3NCH2* → CH3NCH2(g)", "times": "2", "rev-vdW-DF2": [1.72, 1.72, 0.4, 3.4, 5.5], "r²SCAN+rVV10": [1.87, 1.87, -1.3, 2.0, 4.3], "optB88-vdW": [1.79, 1.79, -0.3, 2.8, 5.0], "RPBE": [0.93, 0.93, 8.8, 10.3, 11.4], "log10_prefactor": 18.5}, {"step": "W* → W(s)", "reaction_energy_eV": {"rev-vdW-DF2": -1.45, "r²SCAN+rVV10": -1.53, "optB88-vdW": -1.44, "RPBE": -1.31}}, {"step": "1/2 W(s) + Si* → 1/2 WSi2(s)", "times": "2", "reaction_energy_eV": {"rev-vdW-DF2": -0.52, "r²SCAN+rVV10": -0.62, "optB88-vdW": -0.48, "RPBE": -0.51}}]}, {"dose": "SiH2Cl2", "sum": "3 SiH2Cl2(g) + 4 H* + 2 N* → SiCl2(g) + 4 HCl(g) + 2 NH3(g) + 2 Si*", "steps": [{"step": "SiH2Cl2(g) → SiH2Cl2*", "times": "3", "rev-vdW-DF2": [-0.38, 0.0, 4.9, 4.9, 4.8], "r²SCAN+rVV10": [-0.39, 0.0, 4.9, 4.9, 4.8], "optB88-vdW": [-0.46, 0.0, 4.9, 4.9, 4.8], "RPBE": [0.18, 0.18, -0.2, 0.4, 0.8]}, {"step": "SiH2Cl2* → SiHCl2* + H*", "times": "3", "rev-vdW-DF2": [-1.25, 0.25, 10.0, 10.3, 10.5], "r²SCAN+rVV10": [-1.42, 0.3, 9.5, 9.9, 10.1], "optB88-vdW": [-1.23, 0.33, 9.2, 9.6, 9.9], "RPBE": [-1.22, 0.31, 9.3, 9.7, 10.0], "bonds_at_the_saddle": "Si–H 1.57 Å", "log10_prefactor": 12.5}, {"step": "SiHCl2* → SiCl2* + H*", "times": "3", "rev-vdW-DF2": [-0.33, 0.55, 6.8, 7.7, 8.4], "r²SCAN+rVV10": [-0.42, 0.65, 5.7, 6.8, 7.6], "optB88-vdW": [-0.25, 0.62, 6.1, 7.1, 7.9], "RPBE": [-0.14, 0.63, 6.0, 7.1, 7.8], "bonds_at_the_saddle": "Si–H 1.64 Å", "log10_prefactor": 12.6}, {"step": "SiCl2* → SiCl* + Cl*", "times": "2", "rev-vdW-DF2": [-0.26, 0.29, 9.4, 10.0, 10.4], "r²SCAN+rVV10": [-0.29, 0.36, 8.8, 9.4, 9.9], "optB88-vdW": [-0.25, 0.33, 9.1, 9.7, 10.1], "RPBE": [-0.37, 0.32, 9.1, 9.7, 10.1], "bonds_at_the_saddle": "Cl–Si 2.30 Å", "log10_prefactor": 12.6}, {"step": "SiCl2* → SiCl2(g)", "rev-vdW-DF2": [2.21, 2.21, -5.4, -1.5, 1.2], "r²SCAN+rVV10": [2.61, 2.61, -9.7, -5.1, -1.8], "optB88-vdW": [2.17, 2.17, -5.0, -1.2, 1.4], "RPBE": [1.48, 1.48, 2.4, 4.9, 6.7], "log10_prefactor": 17.9}, {"step": "H* + N* → NH*", "times": "2", "rev-vdW-DF2": [0.13, 1.4, -1.2, 1.3, 3.1], "r²SCAN+rVV10": [0.16, 1.52, -2.4, 0.3, 2.2], "optB88-vdW": [0.17, 1.48, -2.1, 0.6, 2.5], "RPBE": [0.17, 1.45, -1.7, 0.9, 2.7], "bonds_at_the_saddle": "N–H 1.55 Å", "log10_prefactor": 13.6}, {"step": "NH* + H* → NH2*", "times": "2", "rev-vdW-DF2": [0.08, 1.77, -4.8, -1.7, 0.6], "r²SCAN+rVV10": [0.07, 1.8, -5.1, -1.9, 0.4], "optB88-vdW": [0.11, 1.87, -5.8, -2.5, -0.1], "RPBE": [-0.16, 1.79, -5.0, -1.8, 0.5], "bonds_at_the_saddle": "N–H 1.54 Å", "log10_prefactor": 13.9}, {"step": "NH2* + H* → NH3*", "times": "2", "rev-vdW-DF2": [0.67, 1.52, -3.4, -0.7, 1.2], "r²SCAN+rVV10": [0.73, 1.65, -4.8, -1.8, 0.3], "optB88-vdW": [0.76, 1.61, -4.4, -1.5, 0.6], "RPBE": [0.68, 1.61, -4.4, -1.5, 0.5], "bonds_at_the_saddle": "N–H 1.47 Å", "log10_prefactor": 12.7}, {"step": "NH3* → NH3(g)", "times": "2", "rev-vdW-DF2": [0.97, 0.97, 6.3, 7.8, 8.9], "r²SCAN+rVV10": [1.13, 1.13, 4.5, 6.4, 7.7], "optB88-vdW": [0.94, 0.94, 6.6, 8.1, 9.2], "RPBE": [0.61, 0.61, 10.1, 11.0, 11.6], "log10_prefactor": 16.3}, {"step": "SiCl* + H* → HCl* + Si*", "times": "4", "rev-vdW-DF2": [1.27, 1.53, -1.7, 1.0, 2.9], "r²SCAN+rVV10": [1.5, 1.88, -5.5, -2.1, 0.2], "optB88-vdW": [1.37, 1.62, -2.7, 0.2, 2.2], "RPBE": [1.23, 1.54, -1.9, 0.9, 2.8], "bonds_at_the_saddle": "Si–Cl 2.89 Å, Cl–H 1.54 Å", "log10_prefactor": 14.4}, {"step": "HCl* → HCl(g)", "times": "4", "rev-vdW-DF2": [0.27, 0.27, 11.5, 11.9, 12.1], "r²SCAN+rVV10": [0.29, 0.29, 11.3, 11.7, 12.0], "optB88-vdW": [0.3, 0.3, 11.2, 11.6, 11.9], "RPBE": [-0.02, 0.0, 13.0, 13.1, 13.1], "log10_prefactor": 14.2}, {"step": "Cl* + Si* → SiCl*", "times": "2", "rev-vdW-DF2": [0.58, 0.9, 2.6, 4.3, 5.5], "r²SCAN+rVV10": [0.56, 0.95, 2.1, 3.9, 5.1], "optB88-vdW": [0.51, 0.86, 3.1, 4.7, 5.8], "RPBE": [0.59, 0.98, 1.8, 3.6, 4.9], "bonds_at_the_saddle": "Si–Cl 2.27 Å", "log10_prefactor": 12.2}]}]}, "competing_reactions": {"fastest_steps_of_each_reactant_and_ligand": {"W((CH3)3CN)2(N(CH3)2)2*": [{"step": "W((CH3)3CN)2(N(CH3)2)2* → W((CH3)3CN)2(N(CH3)2)* + N(CH3)2*", "values": "as above"}, {"step": "W((CH3)3CN)2(N(CH3)2)2* → W((CH3)3CN)2(CH3NCH2)(N(CH3)2)* + H*", "rev-vdW-DF2": [-0.06, 1.73, -3.4, -0.5, 1.6], "r²SCAN+rVV10": [-0.12, 1.91, -5.3, -2.0, 0.3], "optB88-vdW": [-0.01, 1.78, -3.9, -0.9, 1.2], "RPBE": [0.02, 1.92, -5.5, -2.2, 0.1], "bonds_at_the_saddle": "C–H 1.80 Å", "log10_prefactor": 14.7}, {"step": "W((CH3)3CN)2(N(CH3)2)2* → W(CH3C(CH2)(CH3)N)((CH3)3CN)(N(CH3)2)2* + H*", "rev-vdW-DF2": [-0.57, 1.73, -3.8, -0.9, 1.2], "r²SCAN+rVV10": [-0.66, 1.73, -3.8, -0.9, 1.2], "optB88-vdW": [-0.57, 1.84, -4.9, -1.8, 0.4], "RPBE": [-0.19, 1.96, -6.3, -2.9, -0.6], "bonds_at_the_saddle": "C–H 1.52 Å", "log10_prefactor": 14.3}, {"step": "W((CH3)3CN)2(N(CH3)2)2* → W((CH3)3CN)2(N(CH3)2)2(g)", "rev-vdW-DF2": [3.12, 3.12, -8.7, -3.2, 0.7], "r²SCAN+rVV10": [3.61, 3.61, -14.0, -7.5, -3.0], "optB88-vdW": [3.26, 3.26, -10.3, -4.4, -0.4], "RPBE": [0.03, 0.03, 13.0, 13.1, 13.1], "log10_prefactor": 24.3}], "SiH2Cl2*": [{"step": "SiH2Cl2* → SiH2Cl2(g)", "rev-vdW-DF2": [0.38, 0.38, 12.2, 12.7, 13.0], "r²SCAN+rVV10": [0.39, 0.39, 12.1, 12.6, 12.9], "optB88-vdW": [0.46, 0.46, 11.4, 12.0, 12.4], "RPBE": [-0.18, 0.0, 13.0, 13.1, 13.1], "log10_prefactor": 16.0}, {"step": "SiH2Cl2* → SiHCl2* + H*", "values": "as above"}, {"step": "SiH2Cl2* → SiH2Cl* + Cl*", "rev-vdW-DF2": [-1.27, 0.48, 7.0, 7.9, 8.5], "r²SCAN+rVV10": [-1.41, 0.58, 6.0, 7.0, 7.7], "optB88-vdW": [-1.26, 0.49, 6.9, 7.8, 8.4], "RPBE": [-1.24, 0.61, 5.7, 6.8, 7.5], "bonds_at_the_saddle": "Cl–Si 2.17 Å", "log10_prefactor": 12.1}], "(CH3)3CN*": [{"step": "(CH3)3CN* → CH3C(CH3)CH3* + N*", "values": "as above"}, {"step": "(CH3)3CN* → CH3C(CH2)(CH3)N* + H*", "rev-vdW-DF2": [-0.52, 1.68, -3.1, -0.3, 1.8], "r²SCAN+rVV10": [-0.66, 1.56, -1.8, 0.8, 2.7], "optB88-vdW": [-0.52, 1.67, -3.0, -0.2, 1.8], "RPBE": [-0.52, 1.69, -3.1, -0.3, 1.7], "bonds_at_the_saddle": "C–H 1.95 Å", "log10_prefactor": 14.6}], "N(CH3)2*": [{"step": "N(CH3)2* → CH3NCH2* + H*", "values": "as above"}]}, "the_precursor_alone": {"about": "One dose and purge of the precursor on the clean face at 400 °C, in rev-vdW-DF2's simulation.", "gases_given_off_less_taken_up_per_nm2": {"CH3C(CH2)CH3(g)": 5.7, "CH3NCH2(g)": 5.6, "H2(g)": 5.5, "W((CH3)3CN)2(N(CH3)2)2(g)": -2.8, "HN(CH3)2(g)": 0.027, "CH3CH(CH3)CH3(g)": 0.0069, "HCN(g)": 0.0066}, "left_on_each_nm2": {"N*": 5.7, "H*": 0.27}, "one_of_its_routes": "W((CH3)3CN)2(N(CH3)2)2(g) → W(s) + 2 CH3C(CH2)CH3(g) + 2 CH3NCH2(g) + 2 H2(g) + 2 N*", "steps": [{"step": "W((CH3)3CN)2(N(CH3)2)2(g) → W((CH3)3CN)2(N(CH3)2)2*", "values": "as above"}, {"step": "W((CH3)3CN)2(N(CH3)2)2* → W((CH3)3CN)2(N(CH3)2)* + N(CH3)2*", "values": "as above"}, {"step": "W((CH3)3CN)2(N(CH3)2)* → W((CH3)3CN)2* + N(CH3)2*", "values": "as above"}, {"step": "W((CH3)3CN)2* → W(CH3C(CH2)(CH3)N)((CH3)3CN)* + H*", "values": "as above"}, {"step": "W(CH3C(CH2)(CH3)N)((CH3)3CN)* → W((CH3)3CN)* + CH3C(CH2)(CH3)N*", "values": "as above"}, {"step": "W((CH3)3CN)* → W* + (CH3)3CN*", "values": "as above"}, {"step": "CH3C(CH2)(CH3)N* → CH3C(CH2)CH3* + N*", "values": "as above"}, {"step": "(CH3)3CN* → CH3C(CH3)CH3* + N*", "values": "as above"}, {"step": "CH3C(CH3)CH3* → CH3C(CH2)CH3* + H*", "values": "as above"}, {"step": "CH3C(CH2)CH3* → CH3C(CH2)CH3(g)", "times": "2", "values": "as above"}, {"step": "N(CH3)2* → CH3NCH2* + H*", "times": "2", "values": "as above"}, {"step": "CH3NCH2* → CH3NCH2(g)", "times": "2", "values": "as above"}, {"step": "2 H* → H2*", "times": "2", "rev-vdW-DF2": [1.08, 1.73, -4.5, -1.4, 0.8], "r²SCAN+rVV10": [1.31, 1.92, -6.5, -3.0, -0.6], "optB88-vdW": [1.08, 1.8, -5.2, -2.0, 0.3], "RPBE": [1.06, 1.8, -5.1, -1.9, 0.3], "bonds_at_the_saddle": "H–H 0.95 Å", "log10_prefactor": 13.8}, {"step": "H2* → H2(g)", "times": "2", "rev-vdW-DF2": [0.06, 0.06, 11.3, 11.2, 11.2], "r²SCAN+rVV10": [0.06, 0.06, 11.4, 11.3, 11.2], "optB88-vdW": [0.08, 0.08, 11.1, 11.1, 11.1], "RPBE": [-0.02, 0.0, 12.2, 12.0, 11.8], "log10_prefactor": 11.8}, {"step": "W* → W(s)", "values": "as above"}]}, "by_thermodynamics": {"about": "Each reactant's most favourable overall reaction by itself or with the film, whatever its rate, among the calculated solids and this network's gases, by rev-vdW-DF2's free energy at 300 °C.", "W((CH3)3CN)2(N(CH3)2)2": {"reaction": "14/3 WSi2(s) + W((CH3)3CN)2(N(CH3)2)2(g) → Si3N4(s) + 19/3 SiC(s) + 17/3 WC(s) + 15 H2(g)", "electronic energy, and free energy at 200, 300 and 400 °C with each gas at 1 bar, in eV": {"rev-vdW-DF2": [-4.78, -15.0, -16.43, -17.9], "r²SCAN+rVV10": [-4.77, -14.98, -16.42, -17.88], "optB88-vdW": [-6.27, -16.49, -17.93, -19.39], "RPBE": [0.55, -9.67, -11.1, -12.57]}, "agreement": "The functionals agree on the sign at 300 °C, where they differ by up to 6.83 eV, or 44% of its mean size."}, "SiH2Cl2": {"reaction": "SiH2Cl2(g) → 1/2 Si(s) + 1/2 SiCl4(g) + H2(g)", "electronic energy, and free energy at 200, 300 and 400 °C with each gas at 1 bar, in eV": {"rev-vdW-DF2": [-0.11, -0.29, -0.31, -0.35], "r²SCAN+rVV10": [-0.09, -0.27, -0.3, -0.33], "optB88-vdW": [-0.08, -0.26, -0.29, -0.32], "RPBE": [0.05, -0.13, -0.16, -0.19]}, "agreement": "The functionals agree on the sign at 300 °C, where they differ by up to 0.15 eV, or 57% of its mean size."}}, "decomposition_in_the_gas": {"method": "Single points in Gaussian bases in our DFT code, on PBE0-D3(BJ) structures, for the single steps that a search with the learned potential OrbMol-v2 found likeliest. Saddles have transition-state theory's rates, and bonds that break without one a ceiling, from rejoining at every collision. The rates are for 10 Pa of the vapour in 100 Pa of N2, and are forward ones alone, so less is lost where the products rejoin. Surfaces, chains and routes of several steps aren't counted, and can be far faster. Against 5 measured rates of silanes' and aluminium alkyls' eliminations at high pressure, the rates were off by a mean factor of 18.1 in ωB97M-V, 19.8 in PBE0-D3(BJ) and 86.0 in r²SCAN-D4. As free-energy barriers, in ωB97M-V, 8 differences between them of over 0.2 eV (0.68 on average) were 29% off, and 100% had the right sign. So ωB97M-V missed our pass mark (tenfold, with differences under 50% off and 85% right in sign). No transition metal's rate was checked, nor the slowing at low pressure. These rates aren't in the simulation.", "W((CH3)3CN)2(N(CH3)2)2": {"fastest_at_400_°C": "W((CH3)3CN)2(N(CH3)2)2 → W((CH3)3CN)2(CH3NCH2) + HN(CH3)2", "log10 of the calculated channels' forward rate per second at 200, 300 and 400 °C": {"ωB97M-V": [-10.3, -5.3, -1.9], "PBE0-D3(BJ)": [-10.3, -5.1, -1.4], "r²SCAN-D4": [-8.5, -3.5, -0.1], "ωB97M(2)": [-10.2, -5.3, -1.8]}}, "SiH2Cl2": {"fastest_at_400_°C": "SiH2Cl2 → SiHCl + HCl", "log10 of the calculated channels' forward rate per second at 200, 300 and 400 °C": {"ωB97M-V": [-18.9, -13.3, -9.4], "PBE0-D3(BJ)": [-17.4, -12.1, -8.4], "r²SCAN-D4": [-18.2, -12.7, -8.9], "ωB97M(2)": [-19.7, -14.0, -10.0], "CCSD(T)": [-19.3, -13.6, -9.7]}}}}, "simulated_growth": {"about": "Simulated every 25 °C. Growth is the metal's atoms a nm² in the last cycle, and counts from 0.15. It's unlimited, as in chemical vapour deposition, if it's over 30 or if a dose of the precursor by itself still deposits over a quarter as much after 200 to 1,900 s of it, on the shared steps, which lack any traps or routes that this cycle's add. That deposit may then still be changing, by tenfold or more. What one reactant deposits otherwise is named at about that share, and etching is a net loss of the metal. Such rates assume an endless supply of gas. Self-limited growth needn't be saturated, since the cycle may clear the residues that stop a reactant by itself. A window is where growth is self-limited, the metal's share of the deposit is within 9 at.% of the film's, the precursor doesn't go on depositing with its residues, and no foreign solid is named. One is named only if it's favoured at the end of every dose (in unlimited growth, of the precursor's), among the elements and the incomplete set of compounds, nearly all binary, that were calculated. The face also has to hold over one atom a nm² of each of its foreign elements, even if only in whole ligands, so a solid may be favoured within a window too. Of several, the one that gains most for each of its atoms is named, though another may be more stable. All four functionals put every checked deposition from a halide, a carbonyl or RuO4 too far uphill, by about half of its enthalpy's mean size, so a lack of growth, or etching, may be false even where they agree.", "doubt": "Any metal from the precursor by itself grows at this compound face's rates, though it would soon cover the face, so such growth may be false. The precursor's carbon has no sink in the model's main runs, so any that stays shuts the face, and limits the growth by assumption. A lack of deposition by the precursor alone, or a window's upper end, is therefore no sign that it's stable. In the other limit, if its carbon can also become graphite with no barrier, which may be too easy, the precursor alone first goes on depositing at 600 °C in rev-vdW-DF2. Only bare C atoms and chains become graphite, so any other fragments can jam the face, and delay that by over 100 K. Near or below the simulated amounts of N* and Si*, DFT's layers rebuild the face or react, so their saturation is unsure, and a real face may go on reacting.", "rev-vdW-DF2": {"outcomes": {"50 to 575 °C": "no growth of WSi2, with solid Si3N4 favoured", "600 to 650 °C": "unlimited growth, with solid Si3N4 favoured; the precursor by itself deposits more if its residues can form W2N"}, "°C": [100, 150, 200, 250, 300, 350, 400], "W in a cycle": [0, 0, 0, 0.0085, 0, 0.005, 0], "Si in a cycle": [0, 0, 0, 0.017, 0.015, 0.01, 0], "W from the precursor alone, with no sink for its carbon": [0, 0, 0, 0.0052, 0.019, 0, 0], "W from the precursor alone, if its residues can form solids, and its carbon graphite, with no barrier": [0, 0, 0, 0.0052, 0.029, 0, 0], "still_changing_in_the_last_cycle": "275 and 350 °C", "C left in broken ligands by its first dose": [0.11, 0.72, 0.8, 6.4, 6.9, 4.9, 0.027], "at_400_°C_where_the_cycles_give_no_growth": {"left_on_each_nm2": {"Si*": 15, "N*": 8.2, "H*": 0.14}, "most_limiting_step": "None was found within a few cycles, but making 2 N* → N2* ten times faster both ways helps later. Over the last 20 of 200 more cycles the mean growth is 0.0024 with that haste, and 0.00052 without. No other step was followed so long."}}, "r²SCAN+rVV10": {"outcomes": {"50 to 575 °C": "no growth of WSi2, with solid Si3N4 favoured", "600 to 650 °C": "unlimited growth, with solid Si3N4 favoured; the precursor by itself deposits more if its residues can form W2N"}, "°C": [100, 150, 200, 250, 300, 350, 400], "W in a cycle": [0, 0, 0, 0.005, 0.015, 0, 0], "Si in a cycle": [0, 0, 0, 0.01, 0, 0.012, 0], "W from the precursor alone, with no sink for its carbon": [0, 0, 0, 0, 0.029, 0.028, 0], "W from the precursor alone, if its residues can form solids, and its carbon graphite, with no barrier": [0, 0, 0, 0, 0.02, 0.0053, 0], "still_changing_in_the_last_cycle": "275 to 300 and 400 to 450 °C", "earlier_cycles_that_did_grow_where_the_last_doesn't,_if_ten_or_more": {"350 °C": 10}, "C left in broken ligands by its first dose": [0.05, 1.0, 0.81, 5.4, 6.9, 6.6, 2.4], "at_400_°C_where_the_cycles_give_no_growth": {"left_on_each_nm2": {"N*": 9.7, "Cl*": 4.8, "H*": 1.0, "Si*": 0.19}, "most_limiting_step": "None was confirmed. Making SiCl2* → SiCl2(g) ten times faster both ways raises the growth a few cycles later from 0.0093 to 0.021, the most of 23 tried that pile up no residue, but that gain fades. Over the last 20 of 200 more cycles the mean growth is 0.021 with that haste, and 0.021 without. No other step was followed so long."}}, "optB88-vdW": {"outcomes": {"50 to 575 °C": "no growth of WSi2, with solid Si3N4 favoured", "600 to 650 °C": "unlimited growth, with solid Si3N4 favoured; the precursor by itself deposits more if its residues can form W2N"}, "°C": [100, 150, 200, 250, 300, 350, 400], "W in a cycle": [0, 0, 0, 0.0076, 0.01, 0, 0], "Si in a cycle": [0, 0, 0, 0.015, 0, 0.024, 0], "W from the precursor alone, with no sink for its carbon": [0, 0, 0, 0.0052, 0.023, 0.0097, 0], "W from the precursor alone, if its residues can form solids, and its carbon graphite, with no barrier": [0, 0, 0, 0.0052, 0.028, 0.025, 0], "still_changing_in_the_last_cycle": "250, 300 and 375 °C", "C left in broken ligands by its first dose": [0.33, 0.86, 0.14, 0.25, 3.8, 6.9, 1.9], "at_400_°C_where_the_cycles_give_no_growth": {"left_on_each_nm2": {"Si*": 14, "N*": 8.8, "H*": 0.39}, "most_limiting_step": "The face is still slowly filling with N, of which the doses remove less than they bring."}}, "RPBE": {"outcomes": {"50 to 650 °C": "no growth of WSi2"}, "°C": [100, 150, 200, 250, 300, 350, 400], "W in a cycle": [0, 0, 0, 0, 0, 0, 0], "Si in a cycle": [0, 0, 0, 0, 0, 0, 0], "W from the precursor alone, with no sink for its carbon": [0, 0, 0, 0, 0, 0, 0], "W from the precursor alone, if its residues can form solids, and its carbon graphite, with no barrier": [0, 0, 0, 0, 0, 0, 0], "C left in broken ligands by its first dose": [0, 0, 0, 0, 0, 0, 0], "at_400_°C_where_the_cycles_give_no_growth": {"left_on_each_nm2": {"Cl*": 1.4, "Si*": 0.97, "H*": 0.24}, "most_limiting_step": "W((CH3)3CN)2(N(CH3)2)2* → W((CH3)3CN)2(N(CH3)2)* + N(CH3)2*, in the dose and purge of W((CH3)3CN)2(N(CH3)2)2. Its barrier on the bare face is 0.21 eV. Made ten times faster both ways, it raises the growth a few cycles later from 9.5e-08 to 2.2e-07, the most of 24 tried that pile up no residue. Over the last 20 of 200 more cycles the mean growth is 6.8e-07 with that haste, and 9.9e-08 without."}}, "rev-vdW-DF2, if every adsorbate crowds every other": {"50 to 550 °C": "no growth of WSi2, with solid Si3N4 favoured", "575 °C": "unlimited growth, with solid Si3N4 favoured", "600 to 650 °C": "unlimited growth, with solid Si3N4 favoured; the precursor by itself deposits more if its residues can form W2N"}, "rev-vdW-DF2, if a metal atom can join or leave the film with one halogen, as at a kink": {"50 to 575 °C": "no growth of WSi2, with solid Si3N4 favoured", "600 to 650 °C": "unlimited growth, with solid Si3N4 favoured; the precursor by itself deposits more if its residues can form W2N"}}, "one_simulated_cycle": {"about": "Cycle 100 of rev-vdW-DF2's simulation at 400 °C, on each nm². Only the largest amounts are given.", "doses": [{"dose": "W((CH3)3CN)2(N(CH3)2)2", "gases_given_off_less_taken_up": {"H2(g)": 0.034}, "left_after_its_purge": {"Si*": 15, "N*": 8.2, "H*": 0.082}, "change_in_solids": {}}, {"dose": "SiH2Cl2", "gases_given_off_less_taken_up": {"SiH2Cl2(g)": -0.48, "SiCl2(g)": 0.48, "H2(g)": 0.44}, "left_after_its_purge": {"Si*": 15, "N*": 8.2, "H*": 0.14}, "change_in_solids": {}}]}, "simulated_window_up_to_400_°C": {"rev-vdW-DF2": "none", "r²SCAN+rVV10": "none", "optB88-vdW": "none", "RPBE": "none", "agreement": "No functional has one.", "rev-vdW-DF2, if every adsorbate crowds every other": "none", "rev-vdW-DF2, if the steps whose tops weren't found have no barrier": "none", "rev-vdW-DF2, if a metal atom can join or leave the film with one halogen, as at a kink": "none"}}